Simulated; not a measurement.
{"formula": "KAlF4", "space_group": "P2_1/m", "property": "effective masses", "method": {"name": "r²SCAN without spin–orbit coupling or phonons, as the bare bands' conductivity masses, averaged over each edge's carriers at 300 K", "program": "The DFT code and BoltzTraP2 26.3.1", "known_error": "We have no test on bands as narrow as its holes', whose masses depend strongly on the functional, and whose real carriers often hop as small polarons, while in our tests the electrons' masses of 12 semiconductors were 8% off HSE06's."}, "notes": ["A carrier's mass is the harmonic mean over directions.", "The distance to the next band is the least at one k-point, among the states within 0.1 eV of the edge.", "Values are capped at 50 mₑ. A heavier mass is only rough, and the interpolation's noise can make it far too light.", "Coordinates of k are in the reciprocal axes of the conventional cell.", "The remaining notes are on the crystal's structure and ground state.", "The gap of a halide in r²SCAN is typically 25 to 35% too narrow, by our tests."], "values": {"electron_mass_mₑ": 0.58, "electron_masses_by_direction_mₑ": {"along c": 0.55, "normal to the bc plane": 0.58, "along b": 0.6}, "electron_density_of_states_mass_mₑ": 0.57, "effective_density_of_conduction_states_at_300_K_per_cm3": 1.1e+19, "conduction_bottom_at": "Γ", "distance_to_the_next_conduction_band_eV": 2.02, "hole_mass_mₑ": 8.0, "hole_masses_by_direction_mₑ": {"along c": 3.0, "normal to the bc plane": 37, "along b": "over 50"}, "hole_density_of_states_mass_mₑ": 15, "effective_density_of_valence_states_at_300_K_per_cm3": 1.4e+21, "valence_top_at": "near k = (0.26, 0, −0.07)", "distance_to_the_next_valence_band_eV": 0.0}, "structure": {"cell": {"a": 6.411, "b": 7.239, "c": 7.344, "beta": 106.63}, "sites": [["K", "2e", 0.4458, 0.25, 0.3619], ["K", "2e", 0.4629, 0.25, 0.8643], ["Al", "2a", 0, 0, 0], ["Al", "2c", 0, 0, 0.5], ["F", "2e", 0.9471, 0.25, 0.9624], ["F", "2e", 0.9549, 0.25, 0.5138], ["F", "4f", 0.0052, 0.0266, 0.2513], ["F", "4f", 0.2841, 0.0333, 0.5768], ["F", "4f", 0.2822, 0.039, 0.064]], "relaxed_in": "r²SCAN", "starting_structure": "a measured one from the Crystallography Open Database"}, "ground_state": {"method": "r²SCAN", "program": "dft", "energy_above_hull_meV_per_atom": 0, "magnetic_order": "none"}, "notes_on_the_results": {"notes": ["The valence band comes within 0.02 eV of its top at Γ too.", "Holes, whose edge lies at a point near k = (0.26, 0, −0.07): 3.02 mₑ along c, 37.4 normal to the bc plane and 53 along b, with a harmonic mean of 7.96. Their band comes within 0.02 eV of that edge at Γ, where the gap counts as direct. Their density-of-states mass, with all bands and valleys, is 14.9 mₑ. At the edge's own wavevector, the next band lies 0.05 eV lower. Among the states within 0.1 eV of the edge, that vertical distance falls to zero."]}, "run_times": {"this_property": ["r²SCAN single point with band energies, 5 runs (24 atoms, 30 k-points): from 11 s (bands at 53 k-points) to 47 s (bands at 280 k-points) on 16 vCPUs (AMD EPYC), summing to 2.3 min.", "r²SCAN single point with band energies (24 atoms, 30 k-points, bands at 1 k-point): 13 s on 4 vCPUs (AMD EPYC).", "BoltzTraP2, band interpolation and Boltzmann transport (24 atoms, 10 bands, 557 irreducible k-points): 8 s on 4 vCPUs (AMD EPYC).", "Together these used 38 vCPU-minutes."]}}